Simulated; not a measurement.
{"formula": "SrLaMgTaO6", "space_group": "Pc", "property": "point defect", "of": {"defect": "Ti on Ta's site"}, "method": {"name": "HSE06 supercell at one k-point, with the atoms held where r²SCAN left them after a search in PBEsol, and corrected for its size", "program": "VASP 6.6.1, with our DFT code for the band gap and the permittivities, and pydefect 0.10.1 for the correction", "known_error": "Only two deep acceptors' levels were checked, which were 0.06 and 0.13 eV deeper than measured; it binds localised holes less deeply than our study in r²SCAN, by up to 2 eV in the widest gaps."}, "notes": ["Charges from +3 to −2 were calculated, in a supercell of 80 atoms whose images lie 11.3 Å apart. There, at one mean-value k-point, away from Γ, VASP relaxed 21 defect structures with PBEsol, and then, with r²SCAN, the best at each charge that the defect held. A relaxation stops, often at its first step in the second functional, once it is predicted to gain under 4 meV more in the first or 8 meV in the second, and that gain is counted. One that runs out of steps may have up to 50 meV left. The size correction (after Kumagai and Oba) uses a static permittivity of 23 to 25 by axis.", "Where Ti has a partly filled d or f shell, its levels are less sure, since its structures and spins come from semilocal functionals, and a hybrid too can misplace such a shell. Much of the conduction-band bottom lies on La, whose 4f levels r²SCAN misplaces, so the defect's levels are less sure than usual.", "This Ti has no valence electron left to give once the defect's charge is −1, so at +1 the further holes are on the host's atoms. Only the nearest neighbours are listed, so longer bonds may be left out.", "The remaining notes are on the crystal's structure and ground state.", "In a wide-gap oxide of Ti, V, Nb, Ta, Mo or W, the gap in r²SCAN is typically 0 to 15% below the measured edge of absorption, by our tests."], "caution": "Some of these results are doubtful; see the notes after them.", "values": {"host_band_gap_eV": 5.8, "stable_charges": [1, -1, -2], "transition_levels": [{"charges": "+1/-1", "above_valence_band_eV": 1.12, "below_conduction_band_eV": 4.68}, {"charges": "-1/-2", "above_valence_band_eV": 4.92, "below_conduction_band_eV": 0.88}]}, "structure": {"cell": {"a": 5.629, "b": 5.666, "c": 9.751, "beta": 125.24}, "sites": [["Sr", "2a", 0, 0.2248, 0], ["La", "2a", 0.4856, 0.2854, 0.4982], ["Mg", "2a", 0.2448, 0.248, 0.7501], ["Ta", "2a", 0.7448, 0.247, 0.2497], ["O", "2a", 0.0004, 0.4804, 0.7882], ["O", "2a", 0.068, 0.0427, 0.2914], ["O", "2a", 0.4407, 0.4652, 0.2169], ["O", "2a", 0.5013, 0.0345, 0.7092], ["O", "2a", 0.5651, 0.2691, 0.0067], ["O", "2a", 0.9074, 0.2355, 0.4943]], "relaxed_in": "r²SCAN", "starting_structure": "a calculated one from the Materials Project"}, "ground_state": {"method": "r²SCAN", "program": "our DFT code", "energy_above_hull_meV_per_atom": 0, "magnetic_order": "none"}, "notes_on_the_results": {"notes": ["VASP then ran HSE06 on five of the defect's structures and on the perfect cell, with the atoms held. Those are the states that were stable in r²SCAN or might become so, with any other spin that lay lowest in PBEsol but that neither of the two could hold, and the hybrid hasn't tested any other charge. The valence-band top is the perfect cell's highest level, moved by r²SCAN's step from its k-point to the true top, and the gap of 5.8 eV is HSE06's by our DFT code. These values leave out spin–orbit coupling, which narrows the ground state's gap by 0.04 eV.", "As the Fermi level rises through the gap, the defect's charge goes from +1 to −1, then −2. (+1/−1) lies 1.12 eV above the valence-band top and 4.68 eV below the conduction-band bottom. It takes more than one electron at once (negative U), and there the charge 0 lies 0.26 eV higher. (−1/−2) lies 4.92 eV above the valence-band top and 0.88 eV below the conduction-band bottom.", "Counting from the valence-band top, the study from r²SCAN's energies, in the same gap, has (+1/0) unsettled at 0.84 eV; (0/−1) at 1.20 eV; (−1/−2) at 5.17 eV. That study's energy at a charge of 0 isn't plain r²SCAN's, whose self-interaction tends to spread a carrier. The trapped hole's energy is taken from its orbital, as calculated in the same structure without that carrier.", "At a charge of −1, it has 6 O at 1.95 to 1.99 Å, where Ta had 6 O at 1.97 to 2.00 Å. At a charge of −2, with one unpaired electron and 92% of the atoms' spin on one Ti, it has 6 O at 2.00 to 2.06 Å, where Ta had 6 O at 1.97 to 2.00 Å. At a charge of +1, it has 6 O at 1.84 to 2.12 Å, where Ta had 6 O at 1.97 to 2.00 Å, and lies 0.3 Å off the site, and one O atom has moved 1.0 Å off its site, and two O have formed a bond of 1.52 Å.", "At a charge of +1, HSE06 leaves a force of 0.8 eV/Å, net of any in the perfect cell, on an atom, so that state might gain up to some tenths of an eV by relaxing. With self-interaction taken out, the study in r²SCAN traps a hole 1.20 eV from the valence-band top, at a charge of 0. Methods can differ by half an eV or more on such a carrier, even on one structure.", "In the study in r²SCAN, the last electron at a charge of −2 is bound hardly more deeply, if at all, than one that traps itself in the perfect crystal, which gains 0.68 eV with its self-interaction avoided. So it may belong or pass to the host, and that charge may not be stable. In such a compound of Ta, HSE06's gap may be too wide as well as too narrow, and the levels' depths err with it."]}, "run_times": {"this_property": ["Our DFT code, r²SCAN single point (20 atoms, 36 k-points): 13 s on 4 vCPUs (Intel Xeon).", "Our DFT code, HSE06 single point with band energies (20 atoms, 24 k-points, bands at 2 k-points): 91 s on 16 vCPUs (AMD EPYC).", "Our DFT code, r²SCAN single point with band energies (20 atoms, 80 k-points, bands at 4 k-points): 25 s on 4 vCPUs (Intel Xeon).", "Our DFT code, r²SCAN DFPT Γ-point phonons, permittivity and Born charges with their ground state (20 atoms, 36 k-points, further k-points of its own for the field's response): 65 s on 16 vCPUs (AMD EPYC).", "pydefect, finite-size charge corrections, 34 runs: 2 to 4 s each on 4 vCPUs, summing to 79 s.", "Its runs, timed or not, include those on the perfect crystal, and the semilocal search for the defect's structures."]}}